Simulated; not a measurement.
{"formula": "C9H24Cl2N2O", "space_group": "P-1", "property": "orbital make-up of the electronic states", "method": {"name": "r²SCAN+rVV10, with Löwdin's projections of the states", "program": "our DFT code", "known_error": "In our tests on 61 crystals, our DFT code and VASP agreed within 0.05 eV on a centre and 1 point on a share nine times in ten, but another choice of orbitals often changes a share by 10 to 60% of itself, and typically moves a centre by 0.1 eV, or by 0.3 for an early metal's d and 0.7 for a metal's p."}, "notes": ["Our DFT code projects the states on free atoms' orbitals, made orthogonal by Löwdin's method, and our own script averages over energy, so counts and shares are approximate.", "A shell's centre is the mean energy of the middle 80% of its filled states, over all its element's atoms, and its marks are the means around their 10% and 90% points. Its count includes its share of the bonds, so a formally empty shell has one too.", "Energies are from the valence-band top, and states are counted down to −12 eV. A shell may have gaps between its marks, so its centre is a mean and needn't be a level. Weight in a distant band can pull a mark far out, and the centre too.", "The shares of the highest filled and the lowest empty state are means over any states that are degenerate with them. Those within 0.3 eV can differ, since a flatter band nearby can outweigh that state.", "The remaining notes are on the crystal's structure and ground state.", "In a crystal of molecules, the gap in r²SCAN+rVV10 was typically 35 to 45% narrower than by G₀W₀ in our tests."], "caution": "Some of these results are doubtful; see the notes after them.", "values": {"filled_shells": {"C 2p": {"electrons_per_atom": 3.0, "centre_eV": -4.31, "lower_mark_eV": -8.2, "upper_mark_eV": -2.3}, "H 1s": {"electrons_per_atom": 0.7, "centre_eV": -4.95, "lower_mark_eV": -10.4, "upper_mark_eV": -2.4}, "O 2p": {"electrons_per_atom": 4.8, "centre_eV": -3.12, "lower_mark_eV": -7.9, "upper_mark_eV": -0.3}, "N 2p": {"electrons_per_atom": 3.7, "centre_eV": -6.76, "lower_mark_eV": -9.8, "upper_mark_eV": -2.6}, "Cl 3p": {"electrons_per_atom": 5.7, "centre_eV": -0.31, "lower_mark_eV": -1.2, "upper_mark_eV": -0.1}}, "shares_within_0.3_eV_of_the_valence_band_top_percent": {"Cl 3p": 84, "O 2p": 6, "C 2p": 5, "N 2p": 3, "H 1s": 2, "the rest": 1}, "shares_within_0.3_eV_of_the_conduction_band_bottom_percent": {"H 1s": 43, "C 2p": 9, "Cl 3p": 1, "the rest": 47}, "shares_of_the_highest_filled_state_percent": {"Cl 3p": 73, "O 2p": 11, "C 2p": 8, "N 2p": 5, "H 1s": 2, "the rest": 1}, "shares_of_the_lowest_empty_state_percent": {"H 1s": 45, "C 2p": 9, "the rest": 45}}, "structure": {"cell": {"a": 6.129, "b": 9.804, "c": 11.227, "alpha": 84.61, "beta": 87.54, "gamma": 83.34}, "sites": [["C", "2i", 0.0056, 0.279, 0.0204], ["C", "2i", 0.1192, 0.7945, 0.6458], ["C", "2i", 0.1792, 0.7568, 0.7756], ["C", "2i", 0.1947, 0.2907, 0.8227], ["C", "2i", 0.2282, 0.2852, 0.9561], ["C", "2i", 0.2608, 0.4357, 0.5751], ["C", "2i", 0.3284, 0.8532, 0.819], ["C", "2i", 0.336, 0.1753, 0.5832], ["C", "2i", 0.4039, 0.3077, 0.623], ["H", "2i", 0.0113, 0.7242, 0.6162], ["H", "2i", 0.0371, 0.8998, 0.6343], ["H", "2i", 0.0797, 0.7987, 0.0163], ["H", "2i", 0.0944, 0.6211, 0.9904], ["H", "2i", 0.0814, 0.3811, 0.7945], ["H", "2i", 0.1126, 0.1389, 0.1617], ["H", "2i", 0.0879, 0.431, 0.6013], ["H", "2i", 0.1291, 0.3052, 0.1855], ["H", "2i", 0.1259, 0.1989, 0.801], ["H", "2i", 0.1646, 0.1633, 0.6083], ["H", "2i", 0.2467, 0.9586, 0.8151], ["H", "2i", 0.2688, 0.7889, 0.5894], ["H", "2i", 0.2566, 0.6504, 0.7883], ["H", "2i", 0.2747, 0.4451, 0.4775], ["H", "2i", 0.3144, 0.5275, 0.6076], ["H", "2i", 0.3483, 0.4133, 0.0585], ["H", "2i", 0.3361, 0.1907, 0.984], ["H", "2i", 0.3786, 0.8231, 0.9105], ["H", "2i", 0.3518, 0.1792, 0.4857], ["H", "2i", 0.4763, 0.8524, 0.7615], ["H", "2i", 0.4406, 0.0853, 0.6212], ["H", "2i", 0.4246, 0.6833, 0.4049], ["H", "2i", 0.477, 0.3861, 0.7798], ["H", "2i", 0.4789, 0.7842, 0.2142], ["O", "2i", 0.3299, 0.4043, 0.9735], ["N", "2i", 0.0316, 0.2392, 0.1504], ["N", "2i", 0.4086, 0.3003, 0.7575], ["Cl", "2i", 0.2298, 0.9351, 0.1777], ["Cl", "2i", 0.3004, 0.4522, 0.2459]], "relaxed_in": "r²SCAN+rVV10", "starting_structure": "a measured one from the Crystallography Open Database"}, "ground_state": {"method": "r²SCAN+rVV10", "program": "our DFT code", "energy_above_hull_meV_per_atom": 89, "magnetic_order": "none"}, "notes_on_the_results": {"notes": ["What a shell has below the lowest energy that is counted, as in the 2s bands of N, O and F, is left out, so its count can be short. That limit may run through a band here, so the marks and centres of H 1s may depend on it.", "The rest of the states lies in shells that aren't named, such as most elements' outer s, or in no orbital, as between the atoms. At the conduction-band bottom it is so large that the named shells are a poor description.", "The remaining notes are on the crystal's structure and ground state.", "Its volume ends 5% smaller than in the measured structure from which it began. The calculation leaves out thermal and zero-point expansion."]}, "run_times": {"this_property": ["Our DFT code, r²SCAN+rVV10 single point with density of states (76 atoms, 36 k-points, 270-point k-mesh for the density of states): 2.4 min on 16 vCPUs (Intel Xeon)."]}}